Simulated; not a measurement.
{"formula": "Cs2GdScSe4", "space_group": "P-3m1", "property": "band gap", "method": {"name": "HSE06, without phonons or spin–orbit coupling", "program": "dft", "known_error": "In our tests on 150 semiconductors to which it gave 1 to 4 eV, HSE06 missed the measured gap by 0.3 eV on average, and was up to about 1 eV too narrow in ionic ones."}, "notes": ["Whether the gap is direct is judged in the zone of the magnetic cell, which is twice as large as the crystal's primitive cell and folds its bands.", "HSE06 with spin–orbit coupling isn't set up here for magnets.", "The remaining notes are on the crystal's structure and ground state.", "r²SCAN+rVV10 can choose the wrong magnetic order, or give one to a crystal that really has none."], "structure": {"cell": {"a": 4.135, "c": 16.535}, "sites": [["Cs", "2d", "1/3", "2/3", 0.2555], ["Gd", "1a", 0, 0, 0], ["Sc", "1b", 0, 0, 0.5], ["Se", "2d", "1/3", "2/3", 0.586], ["Se", "2d", "1/3", "2/3", 0.9022]], "relaxed_in": "r²SCAN+rVV10", "starting_structure": "a calculated one from the Open Quantum Materials Database"}, "values": {"band_gap_eV": 2.44, "gap_type": "direct", "least_direct_gap_eV": 2.44, "band_gap_with_spin_orbit_eV": null}, "ground_state": {"method": "r²SCAN+rVV10", "program": "dft", "energy_above_hull_meV_per_atom": 13, "band_gap_eV": 1.91, "magnetic_order": "antiferromagnetic"}, "run_times": {"this_property": ["HSE06 single point with band energies (16 atoms, 18 k-points, bands at 6 k-points, spin-polarised): 2.1 min on 16 vCPUs (Intel Xeon)."]}}